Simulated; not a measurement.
{"film": "amorphous In–Zn oxide (In:Zn = 1:2)", "defect": "one Cl in place of an O", "series": "Cl atoms in place of O in amorphous In–Zn oxide (In:Zn = 1:2), from site to site", "method": "Plane-wave PAW DFT in our DFT code, at the one k-point (¼, ¼, ¼) and at the film's own fixed lattice. r²SCAN found the structures, with the middle of a smooth cutoff at 330 eV in the searches and then at 540 eV. HSE06, DD-PBE0 and HISS are single points at those structures, at 510 eV. DD-PBE0 has 1/ε∞ = 0.249 of exact exchange, by the film's calculated ε∞, and HISS is a double range-separated hybrid. An even number of electrons was relaxed without spin, and then tested for a lower magnetic state in r²SCAN, but not in the hybrids. \"HSE06, relaxed\" is no single point, but has each structure converged again in HSE06. At each charge DFT relaxed starting structures about the site. Where a first round of those gave a form of the wanted sort, with an even number of electrons, a learned potential proposed more. The lowest form of that sort was taken, which needn't be the lowest in the cell. Where hops were searched, it then settled, step by step, into any lower minimum that it reaches with its charge kept, either over less than 0.2 eV or, if that minimum is no hop away, by a way no higher than its lowest hop. The film wasn't annealed about it. At +1 it's the ion Cl⁻ at the chosen O's site, or within 2.5 Å of it. At −1, r²SCAN searched for a form that traps two further electrons on metals, of which one lies within 4.2 Å of that site or of the ion. Where there is none, or the level (+1/−1) lies over the conduction edge, it's a shallow donor as far as this search shows, and any such trap is at most metastable. Its starts had the ion at or beside its site, so that form and level are for an ion that has had no time to diffuse away. Parting into a neutral vacancy and a distant ion is often lower, and is estimated apart, where both were calculated. That adds the vacancy's formation energy to that of the added ion that is its cell's lowest in r²SCAN, with no interaction or barrier. Charge 0 wasn't searched, since all three traps of one electron that we tested gave it to the band in a larger cell. A formation energy has the Fermi level at the same method's conduction edge, counts Cl from ½Cl₂ and O from ½O₂ at rest, and has Kumagai and Oba's correction for a charge's images. A level (q/q′) is the Fermi level at which those charges' lowest forms tie. Unless they say otherwise, levels are counted from the same method's conduction edge in the perfect cell, with its atoms at rest, so a positive one is in the band. The valence edge is that cell's highest filled level, and a level under it means that the holes would rather be in the band. Two charges' forms may lie at different places, and what is calculated from both then includes the energy of that move. The edges are from a 2×2×2 mesh through Γ. Electrons that spread over more than a quarter of the atoms are the band's, and give no value. Atoms' charges and spins, lengths and harmonic wavenumbers are r²SCAN's, the last with all but the defect's own atoms held. A free energy adds the ideal gases, those atoms' modes and an O₂'s spin states, less the chosen O's three modes for each O of the film that those atoms include or replace, and no other change in the film's vibrations or edges. To see whether the glass itself had relaxed, each of r²SCAN's forms was undone and relaxed, which can miss a gain. A form one hop away wasn't, and may include one. It's the end of a hop that was recorded, and others may end lower. In, Ga and Zn count as bonded to O, F or N within 2.65, 2.35 and 2.5 Å, and to Cl within 0.35 more. Two anions are bonded within 2.1 Å, or 2.3 with Cl. A metal's count of O leaves out an added O₂. Its bond to O is broken or made if it passes that length by 0.15 Å on both sides. Coordinates are in Å from the middle of the defect's anions, or from the O that has most of a lone hole, as are a form's distances to the chosen site and to other forms. The film's change leaves out any atom that is added or taken out, with its bonds.", "film's_making": "The film is modelled by 7 cubic, periodic and stoichiometric cells of 156 atoms, with no surface and no hydrogen of their own. A learned potential cooled each from a melt, at 10 K/ps from 1,900 to 700 K, at no pressure. 1 more of this film's cells was dropped for beginning to crystallise. r²SCAN relaxed the cells to zero pressure, though a cube keeps a shear stress of about 1 GPa, and aged them: it put a vacancy (neutral, and +2) or a proton at each O, or a hydride beside each metal atom, relaxed, undid that and relaxed again, and kept any form that was over 0.04 eV lower with no O–O or metal–metal bond. A wider search can still find lower ones. A sputtered or ALD film isn't made so, and its structure may differ.", "known_errors": "At 30 sites of ten such defects in three compositions, r²SCAN's search was repeated with up to twice the starts and other random shakes. Of their 55 forms, 51 kept their energy within 0.05 eV. The other four differed by 0.3 to 0.5 eV (20 to 35% of r²SCAN's mean gap), two each way, so a search can miss a lower form. The two that fell were among the five traps beside F or Cl, so the level (+1/−1) may well be too high, there by 0.15 eV. In cells four times as large, relaxed again in r²SCAN at the lower cutoff and with no new search, 55 formation energies moved by 0.13 eV, and 39 levels by 0.12 (root mean squares; both about 9% of that gap). Those of charged added O, of two holes and of two trapped electrons moved by up to 0.5. At the same structures, 16 r²SCAN levels differed in VASP by 0.04 eV, and 47 formation energies by 0.08 (root mean squares; 3 and 6% of that gap). At 15 sites this defect's formation energy at +1 was higher there, by 0.13 eV (9%) on average, for a reason that we haven't traced. From each method's conduction edge, 27 two-electron levels of added O, and of N, F or Cl in an O's place, lay on average 0.60 eV higher in r²SCAN than in the RPA with G₀W₀'s edge, and 0.42 higher in HSE06 (20 and 14% of G₀W₀'s gap). DD-PBE0's and HISS's differed from the RPA's by 2 and 4% of it (root mean squares).", "lab_check": "No energy or level of this defect in an amorphous film was compared with a measurement, so those and their trends with composition are unchecked. In crystals, the enthalpies of making ZnCl₂, GaCl₃ and InCl₃ from their metals' oxides and Cl₂, with O₂ given off, were compared with measured ones, at 298 K and with r²SCAN's harmonic modes. HSE06's were 0.06 eV off for each Cl (a root mean square; 25% of these small enthalpies), within our bar of 0.2 eV, r²SCAN's 28%, DD-PBE0's 24% and HISS's 9%. HSE06's changes between metals were off by 12% of the measured changes, within our bar of 50%. None has dispersion, which would lower these open crystals, so errors may cancel there. HSE06's gap of amorphous InGaZnO₄ is 21% under measured ones, and DD-PBE0's and HISS's are 8 to 9% over.", "cell": {"atoms": "In24 Zn48 O84", "side_Å": 12.44, "film's_density_g/cm³": 6.17}, "site": "cell 3, site 97 (In2Zn2), an O that was chosen at random, apart from its cell's others", "that_O_in_the_perfect_film": {"its_metals_(and_how_many_O_each_has)": "Zn at 2.02 Å (4 O), In at 2.09 Å (5 O), In at 2.13 Å (6 O), Zn at 2.22 Å (5 O)", "Bader_charge_e": -1.27, "electron's_potential_energy_over_the_mean_at_O_eV": -0.42}, "cell's_gap_eV": {"r²SCAN": 0.9, "HSE06": 1.99, "DD-PBE0": 2.67, "HISS": 2.89, "HSE06, relaxed": 2.07}, "calculated_static_permittivity_in_the_correction": 14.1, "charges": [{"charge": "+1", "starting_structures": "26", "it_is": "a chloride ion", "its_anions": [{"atom": "Cl", "its_metals_(and_how_many_O_each_has)": "Zn at 2.30 Å (3 O), Zn at 2.48 Å (4 O), In at 2.51 Å (5 O), In at 2.85 Å (5 O)", "Bader_charge_e": -0.63}], "from_the_chosen_site_Å": 0.37, "film's_change": {"furthest_move": "In by 1.16 Å", "move_over_0.5_Å": "2 In and 1 Zn", "bonds_broken": "1 In–O and 1 Zn–O", "bonds_made": "1 In–O and 1 Zn–O"}, "its_own_atoms'_wavenumbers_cm⁻¹": [284, 224, 151], "of_which_the_images'_correction_in_r²SCAN_eV": 0.09, "to_add_for_a_free_energy_eV": {"against": "1 bar of Cl₂ and 0.2 bar of O₂", "100 °C": -0.03}}, {"charge": "−1", "starting_structures": "46, of which 31 shared their charge with a band, or had no bond to hold it", "it_is": "a chloride ion, with two electrons trapped near it", "its_anions": [{"atom": "Cl", "its_metals_(and_how_many_O_each_has)": "Zn at 2.34 Å (3 O), Zn at 2.51 Å (4 O), Zn at 2.53 Å (4 O), In at 2.88 Å (5 O)", "Bader_charge_e": -0.68}], "trapped_electrons": {"of_the_highest_filled_level": "In with 4 O has 20% (and gains 0.70 e), In with 5 O has 11% (and gains 0.35 e)", "closest_of_those_metals": "In–In at 3.02 Å, against 3.62 in the perfect film"}, "from_the_chosen_site_Å": 2.28, "film's_change": {"furthest_move": "O by 0.97 Å", "move_over_0.5_Å": "2 O", "bonds_made": "1 Zn–O"}, "its_own_atoms'_wavenumbers_cm⁻¹": [237, 200, 188], "trapped_electrons'_Kohn–Sham_level_from_the_conduction_edge_eV": {"r²SCAN": -0.23, "HSE06": -0.83, "DD-PBE0": -1.47, "HISS": -1.35, "HSE06, relaxed": -0.9}, "of_which_the_images'_correction_in_r²SCAN_eV": 0.09, "to_add_for_a_free_energy_eV": {"against": "1 bar of Cl₂ and 0.2 bar of O₂", "100 °C": -0.04}}], "between_the_charges'_forms_in_r²SCAN_Å": {"+1 and −1": 2.5}, "stablest_of_these_charges_at_the_conduction_edge,_before_any_hop": {"r²SCAN": "+1", "HSE06": "+1", "HISS": "−1", "HSE06, relaxed": "+1"}, "notes": ["At charge −1 the ion lies 2.3 Å from its site, so that form may be better seen as an added ion near a neutral vacancy.", "At charge −1, in r²SCAN, the highest filled level lies over the conduction edge or within 0.3 eV of it, so in a larger cell the band may take its electrons.", "In r²SCAN, HSE06 and relaxed HSE06 it's a shallow donor here, unless the ion can leave its site behind, and this form at −1 is at most metastable."], "note_on_the_runs": "A run of rough relaxations has up to four, with the time of all and the steps of the longest.", "run_times": ["rough r²SCAN relaxations of a search, in our DFT code, 30 runs (156 atoms): 95 to 1,082 s each on 4 vCPUs (AMD EPYC, Intel Xeon).", "relaxations with a learned potential, and not DFT (156 atoms): 6 s on one shared H100.", "r²SCAN relaxation and single point, in our DFT code, 3 runs (156 atoms): 125 to 229 s each on 8 vCPUs (AMD EPYC).", "single points in HSE06, DD-PBE0, HISS, with the search for lower states, in our DFT code, 2 runs (156 atoms): 36 to 45 s each on one H100.", "HSE06 relaxation and single point, in our DFT code, 2 runs (156 atoms): 24 to 26 s each on one H100.", "r²SCAN force constants by finite differences, in our DFT code, 3 runs (156 atoms): 157 to 379 s each on 8 vCPUs (AMD EPYC, Intel Xeon).", "the molecule Cl₂ in each method, with its modes, in our DFT code (2 atoms): 147 s on 8 vCPUs (AMD EPYC).", "the molecule O₂ in each method, in our DFT code (2 atoms): 65 s on one H200.", "rough r²SCAN relaxations of a search, in our DFT code (156 atoms): 36 s on 8 vCPUs (AMD EPYC).", "single points in HSE06, DD-PBE0, HISS, with the search for lower states, in our DFT code (156 atoms): 35 s on one H200.", "HSE06 relaxation and single point, in our DFT code (156 atoms): 18 s on one H200.", "single points in r²SCAN, HSE06, DD-PBE0, HISS, with the search for lower states, in our DFT code (156 atoms): 93 s on one H200.", "single points in HSE06, with the search for lower states, in our DFT code (156 atoms): 37 s on one H200."]}